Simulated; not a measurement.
{"formula": "Ca3PdIn3Ge2", "space_group": "P-62m", "property": "orbital make-up of the electronic states", "method": {"name": "r²SCAN, with Löwdin's projections of the states", "program": "our DFT code", "known_error": "In our tests on 61 crystals, our DFT code and VASP agreed within 0.05 eV on a centre and 1 point on a share nine times in ten, but another choice of orbitals often changes a share by 10 to 60% of itself, and typically moves a centre by 0.1 eV, or by 0.3 for an early metal's d and 0.7 for a metal's p."}, "notes": ["Our DFT code projects the states on free atoms' orbitals, made orthogonal by Löwdin's method, and our own script averages over energy, so counts and shares are approximate.", "A shell's centre is the mean energy of the middle 80% of its filled states, over all its element's atoms, and its marks are the means around their 10% and 90% points. Its count includes its share of the bonds, so a formally empty shell has one too.", "Energies are from the Fermi level, and states are counted down to −12 eV, or −17 for In 5s, In 5p, Ge 4s and Ge 4p. A shell may have gaps between its marks, so its centre is a mean and needn't be a level. Weight in a distant band can pull a mark far out, and the centre too.", "Densities of states are of both spins, and are converged to about 5%, except beside narrow peaks and in dips. Those at the Fermi level are averaged over about 0.1 eV, so beside a steep edge they take in its tail.", "The rest of the states lies in shells that aren't named, such as most elements' outer s, or in no orbital, as between the atoms. Most metals' empty p shells aren't projected on, so their neighbours' counts and shares take in part of that weight.", "The empty d shell of Ca is projected on for the shares, and not for the counts.", "The d shell of Ca is wide enough to take in part of the neighbours' states, so its weight at the Fermi level can be too high.", "These states are calculated without spin–orbit coupling, which would split In 5p."], "structure": {"cell": {"a": 7.344, "c": 4.429}, "sites": [["Ca", "3f", 0.4176, 0, 0], ["Pd", "1a", 0, 0, 0], ["In", "3g", 0.756, 0, 0.5], ["Ge", "2d", "1/3", "2/3", 0.5]], "relaxed_in": "r²SCAN", "starting_structure": "a calculated one from the Open Quantum Materials Database"}, "values": {"filled_shells": {"Pd 4d": {"electrons_per_atom": 9.4, "centre_eV": -3.06, "lower_mark_eV": -4.0, "upper_mark_eV": -2.2}, "In 5s": {"electrons_per_atom": 1.2, "centre_eV": -5.71, "lower_mark_eV": -8.9, "upper_mark_eV": -1.6}, "In 5p": {"electrons_per_atom": 2.4, "centre_eV": -2.83, "lower_mark_eV": -7.7, "upper_mark_eV": -0.4}, "Ge 4s": {"electrons_per_atom": 1.5, "centre_eV": -8.22, "lower_mark_eV": -9.5, "upper_mark_eV": -3.9}, "Ge 4p": {"electrons_per_atom": 3.6, "centre_eV": -2.05, "lower_mark_eV": -5.1, "upper_mark_eV": -0.6}}, "states_at_the_fermi_level_per_eV_per_atom": 0.25, "mean_states_per_eV_per_atom_in_ranges_from_the_fermi_level": {"−1.5 to 0 eV": 0.48, "−0.3 to 0 eV": 0.35, "0 to 0.3 eV": 0.22, "0 to 1.5 eV": 0.28}, "shares_at_the_fermi_level_percent": {"In 5p": 36, "Ca 3d": 25, "Ge 4p": 24, "In 5s": 6, "Pd 4d": 2, "Ge 4s": 1, "the rest": 6}, "states_at_the_fermi_level_per_eV_per_atom_of_its_element": {"Ca 3d": 0.19, "Pd 4d": 0.056, "In 5s": 0.046, "In 5p": 0.27, "Ge 4s": 0.006, "Ge 4p": 0.26}}, "ground_state": {"method": "r²SCAN", "program": "our DFT code", "energy_above_hull_meV_per_atom": 0, "magnetic_order": "none"}, "notes_on_the_results": {"notes": ["Within 1.5 eV of the Fermi level the density of states, per eV and atom and averaged over about 0.1 eV, is highest (0.67) at −0.70 eV. Within 1.5 eV of the Fermi level it is lowest (0.17) at +0.60 eV."]}, "run_times": {"this_property": ["Our DFT code, r²SCAN single point with density of states, 2 runs (9 atoms, 288 k-points, 1,815-point k-mesh for the density of states): 23 to 29 s each on 16 vCPUs (AMD EPYC).", "Of these, the runs added for the analysis of the shells (methods run: r²SCAN) used 7.7 vCPU-minutes.", "Of these, the runs added for the analysis of the Fermi level (methods run: r²SCAN) used 6.1 vCPU-minutes.", "A calculation may also rest on runs that weren't added for it."]}}